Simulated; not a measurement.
{"formula": "ThRh", "space_group": "Cmcm", "property": "electric field gradients and quadrupole couplings", "method": {"name": "r²SCAN", "program": "dft", "known_error": "In our tests on 74 crystals, 83 quadrupole couplings of various elements lay typically 10% from the measured ones, and within 25% four times in five, though small ones can be far off."}, "notes": ["The gradients are for atoms at rest. Vzz is the tensor's principal value of largest size. A coupling is the size of eQVzz/h, for the isotope's tabulated quadrupole moment Q (Stone, IAEA, INDC(NDS)-0833, 2021).", "Spin–orbit coupling is left out, which can move the gradients at and beside Th. In our tests it moved some heavy elements' by next to nothing, and Bi's in Bi₂Se₃ by over half.", "We haven't compared a gradient at Th with measurement, so the known error doesn't cover it."], "caution": "Some of these results are doubtful; see the notes after them.", "structure": {"cell": {"a": 3.89, "b": 11.587, "c": 4.117}, "sites": [["Th", "4c", 0, 0.1353, 0.25], ["Rh", "4c", 0, 0.4013, 0.25]], "relaxed_in": "r²SCAN", "starting_structure": "a calculated one from the Materials Project"}, "values": {"sites": {"Th": {"Vzz_1e21_V_per_m2": -10.3, "asymmetry": 0.35, "Vzz_axis": "along b (towards a neighbouring Rh)", "isotope": "229Th", "quadrupole_coupling_size_MHz": 771, "highest_NQR_line_MHz": 226}, "Rh": {"Vzz_1e21_V_per_m2": -12.2, "asymmetry": 0.41}}}, "ground_state": {"method": "r²SCAN", "program": "dft", "energy_above_hull_meV_per_atom": 0, "magnetic_order": "none"}, "notes_on_the_results": {"notes": ["At Rh, a coarser mesh of k-points may change the gradient by up to a quarter, or by 0.04 × 10²¹ V/m² where it is small.", "The remaining notes are on the crystal's structure and ground state.", "Learned potentials relaxed some other structures of this formula and put them higher, and DFT didn't calculate them, so one may still be lower."]}, "run_times": {"this_property": ["r²SCAN single point with electric field gradients, 2 runs (4 atoms): 12 s (4,200 k-points) and 28 s (11,172 k-points) on 16 vCPUs (AMD EPYC)."]}}